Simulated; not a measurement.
{"formula": "NiTe2", "space_group": "P-3m1", "property": "relaxed structure and ground state", "method": {"name": "OFR2", "program": "VASP 6.6.1", "in_general": "The crystal is relaxed with density functional theory in VASP, a plane-wave PAW code, using OFR2, a meta-GGA functional that takes the density's Laplacian in place of the orbitals' kinetic energy, with spin. DFT starts from a learned potential's guess (PET-MAD or PET-OMat) where that lies near the starting structure, and from the starting structure too where the guess goes far. A few collinear magnetic orders are tried wherever a moment survives, and the relaxation keeps the starting symmetry unless such an order lowers it. All this is at 0 K, for perfectly ordered crystals, without zero-point energy, spin–orbit coupling, a Hubbard U or long-range dispersion forces. VASP gives the energies, forces and stresses, and our own optimiser moves the atoms and the cell, with the stress corrected for the finite cutoff. In our tests 14 of 17 magnets with up to four atoms gave a result, for 4 to 38 core-hours each, and most larger ones hadn't after three hours on 16 CPUs. Its stress missed its energy's slope by enough to move the volumes of elemental H, Mn and Fe by 4 to 5%, and its forces on Zr were noisy by up to 0.08 eV/Å. Two elements that it doesn't take here converged in it to energies that seem too low by over 0.1 eV per atom, and a compound could do the same.", "caveats": ["In our tests this functional took one or more elements, which it isn't run on, to energies that seem too low by over 0.1 eV per atom. A compound could do the same."]}, "values": {"volume_Å3_per_atom": 22.31, "density_g_per_cm3": 7.79, "formation_energy_eV_per_atom": -0.256, "band_gap_eV": 0.0, "magnetic_order": "none"}, "structure": {"cell": {"a": 3.839, "c": 5.242}, "sites": [["Ni", "1a", 0, 0, 0], ["Te", "2d", "1/3", "2/3", 0.248]], "relaxed_in": "OFR2", "starting_structure": "a measured one from the Crystallography Open Database", "before_relaxation": {"space_group": "P-3m1", "cell": {"a": 3.869, "c": 5.308}, "sites": [["Ni", "1a", 0, 0, 0], ["Te", "2d", "1/3", "2/3", 0.25]]}}, "measured": ["Measured at an unlisted temperature: a = 3.869 Å and c = 5.308 Å (Tengner, Zeitschrift für anorganische und allgemeine Chemie 239, 126, 1938; COD 1539163). Cells that old were often given in kX units, and so may be 0.2% too short. The relaxed volume is 2.8% smaller. In the measured cell, the relaxed fractional coordinates put every atom within 0.02 Å of its measured place."], "notes_on_the_results": {"notes": ["Relaxed NiTe₂: space group P-3m1, 3 atoms in the primitive cell, 22.31 Å³ per atom, 7.79 g/cm³", "Neighbours: Ni has 6 Te at 2.57 Å [NiTe₆ octahedron, angles 83 to 97°]. Te has 3 Ni at 2.57 Å. The shortest Ni–Ni distance is 3.84 Å.", "The strongest bonds, judged by their lengths, form layers, and the shortest contact between those is Te–Te at 3.45 Å.", "Formation energy: −0.256 eV per atom, from ferromagnetic fcc Ni (space group Fm-3m) and trigonal Te (space group P3_121).", "Magnetism: no moments. Weak ones appear on a coarse mesh of k-points, but not on the finest.", "Band gap (OFR2): none, so it is a metal. The density of states at the Fermi level, averaged over about 0.1 eV, is 0.56 per eV per atom."]}, "run_times": {"this_calculation": ["VASP, OFR2 single point, 14 runs (light settings): from 53 s (3 atoms, 100 k-points, spin-polarised) to 3.3 min (6 atoms, 192 k-points, spin-polarised) on 4 vCPUs (AMD EPYC), summing to 25 min.", "VASP, OFR2 single point, 2 runs (6 atoms, 192 k-points, spin-polarised, light settings): 84 s to 2.2 min each on 16 vCPUs.", "The learned potential PET-OMat, finite-difference Hessian to precondition DFT's relaxation, 3 runs (3 atoms): 7 to 10 s each on 4 vCPUs (AMD EPYC), summing to 26 s.", "VASP, OFR2 relaxation, 3 runs (3 atoms, spin-polarised): from 4.8 min (1,920 k-points, 3 steps) to 9.4 min (384 k-points, 5 steps) on 16 vCPUs, summing to 20 min.", "VASP, OFR2 single point with band energies (3 atoms, 800 k-points, bands at 198 k-points): 84 s on 16 vCPUs (Intel Xeon).", "Together these used 8.3 vCPU-hours."]}}